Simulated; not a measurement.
{"formula": "Ba2SrCrN4", "space_group": "Pmmn", "property": "relaxed structure and formation energy", "method": {"name": "r²SCAN", "program": "dft", "known_error": "On compounds other than oxides and halides in our tests, it missed measured formation enthalpies by 0.06 eV per atom and volumes by 1.6% on average. Its competing phases and elements may have used any of our builds. Put on one zero, their energies agreed within 0.13 meV per atom in nine of ten, but about one magnetic run in fifty ended in another state."}, "notes": ["A learned potential took the relaxation's first steps, and DFT finished it. No distortion of lower symmetry was looked for, except any that an order of spins or orbitals brings, so the crystal may be unstable against one.", "The hull is built from a list of measured and predicted phases of these elements, in the same method. Most of those were relaxed by a learned potential and then loosely by DFT, which in a few left the potential's cell as it was.", "In our tests the cohesive energies of 22 transition metals missed by 0.4 eV per atom on average, and a compound carries its elements' errors in proportion.", "A label such as N1 counts that element's sites, in the structure's order.", "Our list of phases has no other structure of this formula, so none was compared.", "The gap in r²SCAN is typically 20 to 30% too narrow, by our tests."], "caution": "Some of these results are doubtful; see the notes after them.", "values": {"formation_energy_eV_per_atom": -0.96, "energy_above_hull_meV_per_atom": 91, "cohesive_energy_eV_per_atom": 4.52, "band_gap_eV": 1.23, "gap_is_direct": false, "least_direct_gap_eV": 1.32, "density_g_per_cm3": 5.32, "volume_Å3_per_atom": 18.35, "magnetic_order": "none", "dimensions_of_bonding": 3, "is_polar": false, "nearest_neighbours_Å": {"Cr–N": 1.73, "Sr–N": 2.43, "Ba–N": 2.76}, "neighbours": {"Ba": "7 N at 2.76 to 3.10 Å [1 more N at 3.51 Å]", "Sr": "4 N (2 at 2.43 and 2 at 2.61 Å) [SrN₄, with angles of 80, 97 and 162°]", "Cr": "4 N (2 at 1.73 and 2 at 1.75 Å) [CrN₄ tetrahedron, angles 104 to 116°]", "N1": "1 Cr at 1.73 Å, 1 Sr at 2.61 Å and 3 Ba (1 at 2.76 and 2 at 3.10 Å)", "N2": "1 Cr at 1.75 Å, 1 Sr at 2.43 Å and 4 Ba (2 at 2.78 and 2 at 2.90 Å)"}, "shortest_distances_of_other_pairs_Å": {"Ba–Cr": 3.29, "Ba–Sr": 3.63, "Ba–Ba": 3.93}, "lowest_mixture_of_other_formulas": [{"formula": "Ba3CrN4", "space_group": "Pbca", "share_of_atoms": 0.667, "formation_energy_eV_per_atom": -1.035, "structure_is_by_analogy": true}, {"formula": "Sr3CrN4", "space_group": "Pbca", "share_of_atoms": 0.333, "formation_energy_eV_per_atom": -1.084, "structure_is_from": "the Materials Project"}], "energy_above_that_mixture_meV_per_atom": 91}, "structure": {"origin_choice": 2, "cell": {"a": 5.898, "b": 8.102, "c": 6.144}, "sites": [["Ba", "4e", 0.25, 0.0074, 0.2151], ["Sr", "2a", 0.25, 0.25, 0.7191], ["Cr", "2b", 0.25, 0.75, 0.8018], ["N", "4e", 0.25, 0.5684, 0.653], ["N", "4f", 0.5152, 0.25, 0.0228]], "relaxed_in": "r²SCAN", "before_relaxation": {"source": "a calculated one from the Alexandria database", "space_group": "Pmmn", "origin_choice": 2, "cell": {"a": 5.987, "b": 8.135, "c": 6.233}, "sites": [["Ba", "4e", 0.25, 0.0072, 0.2162], ["Sr", "2a", 0.25, 0.25, 0.7266], ["Cr", "2b", 0.25, 0.75, 0.8015], ["N", "4e", 0.25, 0.5675, 0.6527], ["N", "4f", 0.5156, 0.25, 0.0229]]}}, "notes_on_the_results": {"notes": ["In a separate calculation of its elastic constants at 0 K, a strain lowered the structure's energy, so it came out mechanically unstable. These values are for it undistorted.", "Through its 7 N, Ba shares edges with 6 Ba, 3 Sr and 3 Cr, and corners with 6 Ba, 1 Sr and 1 Cr. Through its 4 N, Sr shares edges with 6 Ba, and corners with 2 Ba and 4 Cr. Through its 4 N, Cr shares edges with 6 Ba, and corners with 2 Ba and 4 Sr.", "The formation energy is relative to bcc Ba, fcc Sr (ferromagnetic in r²SCAN, unlike the real metal; the moments lower that metal by about 8 meV per Sr atom), antiferromagnetic bcc Cr and N₂ molecules.", "No moments survive from a start with parallel spins.", "The band gap is indirect, from a point near k = (0, 0, 0.3) to Γ. The least direct gap lies at a point near k = (0, 0, 0.16). Here k is in the reciprocal axes of the conventional cell."]}, "run_times": {"relaxation_and_ground_state": ["The learned potential PET-OMat, first guess at the structure, which DFT may not use (16 atoms): 12 s on 4 vCPUs (AMD EPYC).", "r²SCAN single point, 2 runs (16 atoms): 15 s (36 k-points, spin-polarised) and 21 s (144 k-points) on 4 vCPUs (AMD EPYC).", "r²SCAN relaxation (16 atoms, 36 k-points, 6 steps): 21 s on 4 vCPUs (AMD EPYC).", "r²SCAN single point with band energies (16 atoms, 36 k-points, bands at 73 k-points): 8 s on 16 vCPUs (AMD EPYC).", "r²SCAN single point with band energies, 2 runs (16 atoms, 36 k-points): 8 s (bands at 7 k-points) and 11 s (bands at 18 k-points) on 4 vCPUs (AMD EPYC).", "Together these used 8.0 vCPU-minutes."]}}